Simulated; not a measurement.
{"formula": "VPd9Bi2", "space_group": "P4/mmm", "property": "relaxed structure and formation energy", "method": {"name": "r²SCAN", "program": "dft", "known_error": "On magnetic metals in our tests, it missed measured formation enthalpies by 0.08 eV per atom and volumes by 2% on average. Its competing phases and elements may have used any of our builds. Put on one zero, their energies agreed within 0.13 meV per atom in nine of ten, but about one magnetic run in fifty ended in another state."}, "notes": ["A learned potential took the relaxation's first steps, and DFT finished it. No distortion of lower symmetry was looked for, except any that an order of spins or orbitals brings, so the crystal may be unstable against one.", "The values with spin–orbit coupling rest on a further run, with no atom moved and the spins started along c. All the others leave it out. In our tests on four compounds of Pb, formation energies lay 0.12 eV per atom below measured enthalpies on average without the coupling, and 0.03 below with it.", "The hull is built from a list of measured and predicted phases of these elements, in the same method. Most of those were relaxed by a learned potential and then loosely by DFT, which in a few left the potential's cell as it was.", "In our tests the cohesive energies of 22 transition metals missed by 0.4 eV per atom on average, and a compound carries its elements' errors in proportion.", "Without spin–orbit coupling, which lowers free atoms of Tl, Pb, Bi and Po, the cohesive energy is too high.", "The states at the Fermi level are averaged over about 0.1 eV.", "A label such as Pd1 counts that element's sites, in the structure's order.", "The formation energy is relative to bcc V, fcc Pd (ferromagnetic in r²SCAN, unlike the real metal; the moments lower that metal by about 10 meV per Pd atom) and rhombohedral Bi.", "Our list of phases has no other structure of this formula, so none was compared.", "r²SCAN can give a metal moments that are too large, or that the real one lacks, and can choose the wrong order."], "structure": {"cell": {"a": 4.031, "c": 12.088}, "sites": [["V", "1a", 0, 0, 0], ["Pd", "1c", 0.5, 0.5, 0], ["Pd", "2e", 0, 0.5, 0.5], ["Pd", "2h", 0.5, 0.5, 0.3289], ["Pd", "4i", 0, 0.5, 0.1526], ["Bi", "2g", 0, 0, 0.3257]], "relaxed_in": "r²SCAN", "before_relaxation": {"source": "a calculated one from the Alexandria database", "space_group": "P4/mmm", "cell": {"a": 4.055, "c": 12.23}, "sites": [["V", "1a", 0, 0, 0], ["Pd", "1c", 0.5, 0.5, 0], ["Pd", "2e", 0, 0.5, 0.5], ["Pd", "2h", 0.5, 0.5, 0.3273], ["Pd", "4i", 0, 0.5, 0.1507], ["Bi", "2g", 0, 0, 0.326]]}}, "values": {"formation_energy_eV_per_atom": -0.234, "energy_above_hull_meV_per_atom": 18, "cohesive_energy_eV_per_atom": 4.08, "band_gap_eV": 0.0, "states_at_fermi_level_per_eV_per_atom": 0.67, "unenhanced_sommerfeld_coefficient_mJ_per_K2_per_mol_of_atoms": 1.59, "density_g_per_cm3": 12.06, "volume_Å3_per_atom": 16.37, "magnetic_order": "antiferromagnetic", "kind_of_order_is_decided_in_this_method": true, "net_moment_μB_per_formula_unit": 0.0, "formation_energy_with_spin_orbit_eV_per_atom": -0.2, "band_gap_with_spin_orbit_eV": 0.0, "states_at_fermi_level_with_spin_orbit_per_eV_per_atom": 0.65, "dimensions_of_bonding": 3, "is_polar": false, "nearest_neighbours_Å": {"Pd–Pd": 2.73, "V–Pd": 2.73, "Pd–Bi": 2.85}, "neighbours": {"V": "12 Pd (8 at 2.73 and 4 at 2.85 Å) [cuboctahedron]", "Pd1": "8 Pd at 2.73 Å and 4 V at 2.85 Å [cuboctahedron]", "Pd2": "8 Pd (4 at 2.85 and 4 at 2.89 Å) and 4 Bi at 2.92 Å [cuboctahedron]", "Pd3": "4 Bi at 2.85 Å and 8 Pd (4 at 2.89 and 4 at 2.93 Å) [cuboctahedron]", "Pd4": "2 V at 2.73 Å, 8 Pd (2 at 2.73, 4 at 2.85 and 2 at 2.93 Å) and 2 Bi at 2.91 Å [cuboctahedron]", "Bi": "12 Pd (4 at 2.85, 4 at 2.91 and 4 at 2.92 Å) [cuboctahedron]"}, "shortest_distances_of_other_pairs_Å": {"V–Bi": 3.94}, "lowest_mixture_of_other_formulas": [{"formula": "Pd3Bi", "space_group": "Pmma", "share_of_atoms": 0.667, "formation_energy_eV_per_atom": -0.239, "structure_is_from": "the Materials Project"}, {"formula": "VPd3", "space_group": "I4/mmm", "share_of_atoms": 0.333, "formation_energy_eV_per_atom": -0.278, "structure_is_from": "the Materials Project"}], "energy_above_that_mixture_meV_per_atom": 18}, "run_times": {"relaxation_and_ground_state": ["The learned potential PET-OMat, first guess at the structure, which DFT may not use (12 atoms): 10 s on 4 vCPUs (AMD EPYC).", "r²SCAN single point, 4 runs (12 atoms): from 18 s (256 k-points, light settings) to 48 s (294 k-points, spin-polarised, light settings) on 4 vCPUs (Intel Xeon), summing to 2.1 min.", "r²SCAN single point, 7 runs (spin-polarised): from 19 s (24 atoms, 147 k-points, light settings) to 49 s (24 atoms, 128 k-points, light settings) on 16 vCPUs, summing to 3.4 min.", "r²SCAN relaxation (12 atoms, 243 k-points, spin-polarised, 6 steps): 20 s on 16 vCPUs (AMD EPYC).", "r²SCAN single point with band energies (24 atoms, 243 k-points, bands at 60 k-points, spin-polarised): 58 s on 16 vCPUs (AMD EPYC).", "r²SCAN single point with density of states (24 atoms, 75 k-points, 600-point k-mesh for the density of states, spin-polarised): 41 s on 16 vCPUs (AMD EPYC).", "r²SCAN+SOC single point with density of states (24 atoms, 75 k-points, 600-point k-mesh for the density of states): 3.9 min on 16 vCPUs (Intel Xeon).", "Together these used 2.6 vCPU-hours."]}}